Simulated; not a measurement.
{"formula": "AgNiTe2", "space_group": "R-3m", "property": "optical response and colour of a metal", "method": {"name": "r²SCAN", "program": "dft", "known_error": "In our tests on 21 metals, its reflectance near 633 nm missed the measured one by 4 percentage points in the median, but by 19 to 28 in copper, TiN and AuAl₂, and in an earlier test by 38 in VN."}, "notes": ["The spectrum is that of independent particles, without local fields or spin–orbit coupling. The free electrons' damping isn't calculated, but taken as 0.1 eV. The transitions between bands are smeared by 0.1 eV, and their lifetimes, which would smooth peaks and dips, are left out.", "A reflectance is a flat surface's at normal incidence, and the colour is that of its mirror reflection in daylight. They and ε are means over polarisations. The film is free-standing and has that mean ε, and the sunlight is AM1.5G. The sphere is far smaller than the wavelength, and a value for a range is a mean over photon energy.", "r²SCAN puts the filled d bands of Ag too high, so any transitions from them begin too low, in a true metal by some tenths of an eV. These are the figures of the magnetic order that is given, and can change much with that order. The plasma energy and colour can be far off if the moments are false.", "The lowest plasmon is taken as the first energy at which ε₁ rises through zero with an ε₂ under 2, or under 5 if that zero is sharp. The strongest peak of energy loss can lie far higher. Over 8 eV ε₁ often grazes zero, so the plasmon can be many eV wide, and another zero could have counted. Its energy hasn't been tested against measurement."], "caution": "The crystal's structure or ground state is in some doubt; see the notes after the results.", "values": {"unscreened_plasma_energy_of_free_electrons_eV": 5.36, "least_unscreened_plasma_energy_over_polarisations_eV": 4.57, "polarisation_of_plasmon_and_onset": "across c", "lowest_plasmon_eV": 16.35, "interband_onset_eV": null, "reflectance_percent": {"450 nm": 47, "550 nm": 49, "633 nm": 61, "650 nm": 62}, "permittivity_at_633_nm": {"ε1": -7.1, "ε2": 12}, "interband_ε2": {"0.5 eV": 56, "0.75 eV": 50, "1 eV": 30, "1.25 eV": 20, "1.5 eV": 15, "2 eV": 11, "3 eV": 8.6, "5 eV": 5.9}, "plasmonic_quality_−ε1/ε2_at_633_nm": 0.57, "colour_CIELAB": {"L*": 77, "a*": 7, "b*": 5, "C*": 8}, "sunlight_absorbed_by_an_opaque_piece_percent": 38, "daylight_through_a_10_nm_film_percent": 39, "width_of_hyperbolic_range_eV": 0.0, "absorption_of_a_small_sphere_in_water_um2_per_um3": {"400 to 700 nm": 24, "700 to 1350 nm": 5.7}, "mean_interband_ε2_from_800_to_2500_nm": 34}, "structure": {"cell": {"a": 3.831, "c": 20.59}, "sites": [["Ag", "3a", 0, 0, 0], ["Ni", "3b", 0, 0, 0.5], ["Te", "6c", 0, 0, 0.2359]], "relaxed_in": "r²SCAN", "starting_structure": "a calculated one from the Alexandria database"}, "ground_state": {"method": "r²SCAN", "program": "dft", "energy_above_hull_meV_per_atom": 88, "magnetic_order": "ferromagnetic", "kind_of_order_is_decided_in_this_method": false}, "notes_on_the_results": {"notes": ["The free electrons' plasma energy is 5.36 eV (5.7 across c and 4.6 along c). The plasmon is given for light polarised across c, where the crystal conducts best. That polarisation's ε₁ first rises through zero at 3.25 eV, but with an ε₂ of 8.6 that is too damped to count as a plasmon. The lowest zero that is sharp, or has little loss, is the plasmon at 16.35 eV.", "Up to 8 eV, the mean ε₂ of the transitions between bands has local peaks of 63 at 0.6 eV and 11 at 3.6 eV. For light polarised across c, the ε₂ of the transitions between bands is already over 1 at 0.3 eV, the lowest energy that is looked at, so no onset is given. A clear window, in which it stays under 1 just above the plasmon, is looked for only where the plasmon lies under 5 eV.", "At 633 nm, by axis, ε is −9.5 + 12i across c and −2.3 + 14i along c. Depending on the polarisation, it reflects 66% across c and 51% along c, a contrast of 14 points by the unrounded values.", "The absorption of a small sphere of it in water has no strong, clear peak between 0.5 and 5 eV, but rises to 71 μm² per μm³ by 5 eV. The sphere's plasmon needs ε₁ near −3.5 and a small ε₂.", "From 2.14 eV to 3.25 eV, ε₁ is negative for one polarisation and positive for another, and that is the widest of several such stretches. But to count as hyperbolic it has to be larger in size than ε₂ in both, and no such range is 0.05 eV wide. Within that stretch it comes nearest at 2.35 eV, where ε is −3.3 + 9.8i across c and 3.5 + 11i along c.", "The remaining notes are on the crystal's structure and ground state.", "The magnetic order is undecided, since the lowest states are too close to rank with confidence. DFT often gives a metal weak moments that the real one lacks, so this one's may not be real."]}, "run_times": {"this_property": ["r²SCAN single point with independent-particle optics (4 atoms, 3,136 k-points, 67 bands, k·p interpolation between the k-points, spin-polarised): 79 s on 16 vCPUs (Intel Xeon)."]}}